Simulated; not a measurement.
{"material": "Tl(0001) on Hf-ended HfB₂(0001) (aluminium diboride structure)", "family": "metal films on borides", "design": {"metal": "Tl(0001)", "substrate": "HfB2(0001):Hf"}, "interface": "Tl(0001) on Hf-ended HfB₂(0001) (aluminium diboride structure)", "metal_structure": "hcp", "model": "A clean film on a clean face, at 0 K. It is strained to a common cell with at least six of its atoms to a layer, and never to a smaller one or a multiple of that, even where the two lattices match, so it usually meets the face at many different sites. The work of adhesion is the work to part them, or twice the metal's surface energy if that is less. The contact angle follows from it by the Young–Dupré equation.", "method": "r²SCAN+rVV10 with PAW at 450 eV, in the DFT code. The learned potential PET-MAD searched for the face's reconstruction and the film's placing, and DFT relaxed the lowest that it found, with the ceramic's lower half held and the film's outer layers rigid. There is no dipole correction. Each material's crystal and surface energy, and an insulator's band edges, were calculated once beforehand, and aren't among this design's timed runs.", "check_against_measurements": {"summary": "The work of adhesion was compared with published wetting, mostly read at second hand (Samsonov 1973, Passerone 2006 and 2007, and others). Nearly all is of liquid drops, whose works were divided by 0.78, the median ratio of the liquids' measured tensions to the calculated surface energies. On 18 pairs, changes were 1.21 J/m² off, against 1.36 for predicting none. All 18 were calculated to wet fully, though 13 were measured at over 90°, perhaps on oxidised faces. Each value is then twice the metal's surface energy, whatever the substrate. With one disputed pair, Cu on TiB₂, the method is no better than predicting no change. The height is unchecked. Those pairs are all on TiB₂, ZrB₂ and HfB₂, so the other borides are unchecked, as are films of Sb, Bi and compounds.", "properties": {"work of adhesion": {"bar": "missed, with an error in a change of 1.21 J/m² where at most 0.45 was allowed, and 55% of signs right where 80% were needed", "least_change_taken_as_resolved": "1.3 J/m²"}}}, "work_of_adhesion_J_per_m2": 0.94, "work_to_part_J_per_m2": 2.26, "work_to_part_before_sides_relax_J_per_m2": 2.49, "work_to_part_by_PET_MAD_J_per_m2": 2.38, "given_back_as_sides_relax_J_per_m2": {"film": 0.22, "ceramic": 0.01}, "contact_angle_degrees": 0, "metal_surface_energy_J_per_m2": 0.47, "ceramic_surface_energy_mean_of_both_faces_J_per_m2": 4.41, "first_layer_above_highest_ceramic_atom_angstrom": 2.57, "first_layer_to_nearest_ceramic_atom": {"Tl–Hf": {"least_angstrom": 2.86, "mean_angstrom": 2.96, "film_atoms": 7, "film_atoms_near_the_least": 7, "near_means_within_angstrom": 0.35}, "Tl–B": {"least_angstrom": 4.21, "mean_angstrom": 4.31, "film_atoms": 7, "film_atoms_near_the_least": 7, "near_means_within_angstrom": 0.35}}, "in_the_top_angstrom_of_a_cell_of_the_bare_face": "1 Hf", "area_angstrom2": 76.5, "film_principal_strains": [0.018, 0.018], "angle_as_laid_between_film_shortest_in_plane_bond_and_face_shortest_repeat_degrees": 19.1, "k_mesh": [3, 3, 1], "structure_relaxed_by_PET_MAD": {"cell_angstrom": [[9.397, 0.0, 0.0], [4.699, 8.138, 0.0], [0.0, 0.0, 30.453]], "elements": ["Hf", "Hf", "Hf", "Hf", "Hf", "Hf", "Hf", "Hf", "Hf", "B", "B", "B", "B", "B", "B", "B", "B", "B", "B", "B", "B", "B", "B", "B", "B", "B", "B", "Hf", "Hf", "Hf", "Hf", "Hf", "Hf", "Hf", "Hf", "Hf", "B", "B", "B", "B", "B", "B", "B", "B", "B", "B", "B", "B", "B", "B", "B", "B", "B", "B", "Hf", "Hf", "Hf", "Hf", "Hf", "Hf", "Hf", "Hf", "Hf", "B", "B", "B", "B", "B", "B", "B", "B", "B", "B", "B", "B", "B", "B", "B", "B", "B", "B", "Tl", "Tl", "Tl", "Tl", "Tl", "Tl", "Tl", "Tl", "Tl", "Tl", "Tl", "Tl", "Tl", "Tl", "Tl", "Tl", "Tl", "Tl", "Tl", "Tl", "Tl", "Tl", "Tl", "Tl", "Tl", "Tl", "Tl", "Tl"], "positions_angstrom": [[4.676, 8.12, 14.04], [1.577, 2.693, 14.061], [3.117, 5.429, 14.068], [7.822, 8.135, 14.071], [4.712, 2.731, 14.072], [6.274, 5.423, 14.066], [10.95, 8.167, 14.04], [7.863, 2.719, 14.03], [9.407, 5.434, 14.066], [4.695, 6.324, 12.359], [1.567, 0.9, 12.358], [3.135, 3.619, 12.361], [7.832, 6.332, 12.36], [4.693, 0.913, 12.358], [6.268, 3.623, 12.358], [10.96, 6.334, 12.358], [7.829, 0.906, 12.348], [9.409, 3.621, 12.355], [6.263, 7.23, 12.357], [3.135, 1.809, 12.362], [4.697, 4.523, 12.361], [9.393, 7.239, 12.357], [6.264, 1.818, 12.355], [7.837, 4.527, 12.355], [12.521, 7.232, 12.354], [9.404, 1.806, 12.352], [10.965, 4.521, 12.36], [0.0, -0.001, 10.627], [1.569, 2.714, 10.627], [3.131, 5.426, 10.628], [3.132, 0.002, 10.627], [4.698, 2.716, 10.628], [6.264, 5.427, 10.627], [6.262, 0.003, 10.627], [7.832, 2.717, 10.628], [9.398, 5.428, 10.627], [4.698, 6.33, 8.891], [1.566, 0.904, 8.891], [3.132, 3.617, 8.891], [7.831, 6.33, 8.891], [4.698, 0.904, 8.891], [6.265, 3.617, 8.891], [10.963, 6.33, 8.891], [7.831, 0.904, 8.891], [9.397, 3.617, 8.891], [6.265, 7.234, 8.891], [3.132, 1.808, 8.891], [4.698, 4.521, 8.891], [9.397, 7.234, 8.891], [6.265, 1.808, 8.891], [7.831, 4.521, 8.891], [12.529, 7.234, 8.891], [9.397, 1.808, 8.891], [10.963, 4.521, 8.891], [0.0, 0.0, 7.114], [1.566, 2.713, 7.114], [3.132, 5.425, 7.114], [3.132, 0.0, 7.114], [4.698, 2.713, 7.114], [6.265, 5.425, 7.114], [6.265, 0.0, 7.114], [7.831, 2.713, 7.114], [9.397, 5.425, 7.114], [4.699, 6.33, 5.5], [1.567, 0.905, 5.5], [3.133, 3.617, 5.5], [7.832, 6.33, 5.5], [4.699, 0.905, 5.5], [6.265, 3.617, 5.5], [10.964, 6.33, 5.5], [7.832, 0.905, 5.5], [9.398, 3.617, 5.5], [6.264, 7.233, 5.5], [3.132, 1.808, 5.5], [4.698, 4.521, 5.5], [9.396, 7.233, 5.5], [6.264, 1.808, 5.5], [7.83, 4.521, 5.5], [12.529, 7.233, 5.5], [9.396, 1.808, 5.5], [10.962, 4.521, 5.5], [10.44, 4.037, 16.669], [14.033, 5.069, 16.657], [14.812, 8.865, 16.749], [17.284, 6.22, 16.672], [13.319, 1.433, 16.683], [20.951, 7.179, 16.719], [16.355, 2.602, 16.773], [8.983, 3.038, 19.393], [12.352, 4.198, 19.31], [13.092, 7.713, 19.426], [15.713, 5.335, 19.365], [16.449, 8.8, 19.441], [19.09, 6.491, 19.33], [14.977, 1.843, 19.488], [10.078, 4.767, 22.195], [13.434, 5.93, 22.195], [14.105, 9.418, 22.195], [16.79, 7.092, 22.195], [12.763, 2.442, 22.195], [20.146, 8.255, 22.195], [16.119, 3.605, 22.195], [8.736, 3.217, 24.953], [12.092, 4.38, 24.953], [12.763, 7.868, 24.953], [15.448, 5.542, 24.953], [16.119, 9.03, 24.953], [18.804, 6.705, 24.953], [14.777, 2.055, 24.953]]}, "structure_relaxed_by_DFT": {"cell_angstrom": [[9.397, 0.0, 0.0], [4.699, 8.138, 0.0], [0.0, 0.0, 30.453]], "elements": ["Hf", "Hf", "Hf", "Hf", "Hf", "Hf", "Hf", "Hf", "Hf", "B", "B", "B", "B", "B", "B", "B", "B", "B", "B", "B", "B", "B", "B", "B", "B", "B", "B", "Hf", "Hf", "Hf", "Hf", "Hf", "Hf", "Hf", "Hf", "Hf", "B", "B", "B", "B", "B", "B", "B", "B", "B", "B", "B", "B", "B", "B", "B", "B", "B", "B", "Hf", "Hf", "Hf", "Hf", "Hf", "Hf", "Hf", "Hf", "Hf", "B", "B", "B", "B", "B", "B", "B", "B", "B", "B", "B", "B", "B", "B", "B", "B", "B", "B", "Tl", "Tl", "Tl", "Tl", "Tl", "Tl", "Tl", "Tl", "Tl", "Tl", "Tl", "Tl", "Tl", "Tl", "Tl", "Tl", "Tl", "Tl", "Tl", "Tl", "Tl", "Tl", "Tl", "Tl", "Tl", "Tl", "Tl", "Tl"], "positions_angstrom": [[4.662, 8.136, 14.043], [1.576, 2.677, 14.036], [3.13, 5.411, 14.059], [7.822, 8.122, 14.054], [4.706, 2.713, 14.052], [6.262, 5.433, 14.052], [10.958, 8.159, 14.059], [7.848, 2.748, 14.026], [9.421, 5.424, 14.052], [4.691, 6.328, 12.374], [1.563, 0.894, 12.369], [3.136, 3.61, 12.373], [7.833, 6.331, 12.373], [4.699, 0.904, 12.374], [6.266, 3.624, 12.37], [10.965, 6.33, 12.375], [7.825, 0.909, 12.37], [9.406, 3.62, 12.366], [6.257, 7.23, 12.374], [3.135, 1.8, 12.371], [4.698, 4.52, 12.372], [9.399, 7.234, 12.378], [6.265, 1.816, 12.372], [7.836, 4.531, 12.368], [12.522, 7.232, 12.373], [9.396, 1.807, 12.367], [10.971, 4.516, 12.372], [-0.002, -0.002, 10.64], [1.568, 2.71, 10.64], [3.132, 5.424, 10.642], [3.132, -0.002, 10.642], [4.699, 2.712, 10.641], [6.264, 5.427, 10.641], [6.264, 0.001, 10.642], [7.831, 2.715, 10.639], [9.4, 5.427, 10.641], [4.698, 6.33, 8.891], [1.566, 0.904, 8.891], [3.132, 3.617, 8.891], [7.831, 6.33, 8.891], [4.698, 0.904, 8.891], [6.265, 3.617, 8.891], [10.963, 6.33, 8.891], [7.831, 0.904, 8.891], [9.397, 3.617, 8.891], [6.265, 7.234, 8.891], [3.132, 1.808, 8.891], [4.698, 4.521, 8.891], [9.397, 7.234, 8.891], [6.265, 1.808, 8.891], [7.831, 4.521, 8.891], [12.529, 7.234, 8.891], [9.397, 1.808, 8.891], [10.963, 4.521, 8.891], [0.0, 0.0, 7.114], [1.566, 2.713, 7.114], [3.132, 5.425, 7.114], [3.132, 0.0, 7.114], [4.698, 2.713, 7.114], [6.265, 5.425, 7.114], [6.265, 0.0, 7.114], [7.831, 2.713, 7.114], [9.397, 5.425, 7.114], [4.699, 6.33, 5.5], [1.567, 0.905, 5.5], [3.133, 3.617, 5.5], [7.832, 6.33, 5.5], [4.699, 0.905, 5.5], [6.265, 3.617, 5.5], [10.964, 6.33, 5.5], [7.832, 0.905, 5.5], [9.398, 3.617, 5.5], [6.264, 7.233, 5.5], [3.132, 1.808, 5.5], [4.698, 4.521, 5.5], [9.396, 7.233, 5.5], [6.264, 1.808, 5.5], [7.83, 4.521, 5.5], [12.529, 7.233, 5.5], [9.396, 1.808, 5.5], [10.962, 4.521, 5.5], [10.537, 3.797, 16.66], [14.187, 4.49, 16.585], [15.332, 8.383, 16.635], [17.329, 5.708, 16.608], [13.724, 1.034, 16.594], [21.117, 6.79, 16.61], [16.919, 1.76, 16.691], [8.746, 3.737, 19.199], [12.245, 4.946, 19.186], [13.005, 8.321, 19.23], [15.558, 6.09, 19.158], [16.291, 9.7, 19.202], [18.947, 7.223, 19.136], [14.867, 2.606, 19.154], [10.201, 5.301, 21.794], [13.557, 6.464, 21.794], [14.228, 9.951, 21.794], [16.913, 7.626, 21.794], [12.886, 2.976, 21.794], [20.269, 8.789, 21.794], [16.242, 4.138, 21.794], [8.858, 3.751, 24.552], [12.215, 4.914, 24.552], [12.886, 8.401, 24.552], [15.571, 6.076, 24.552], [16.242, 9.564, 24.552], [18.927, 7.239, 24.552], [14.899, 2.588, 24.552]]}, "work_of_adhesion_is_capped": "The calculated work to part is larger than the metal's own work of cohesion, so the work of adhesion is the latter. The work to part is the interface's, and a margin of under about 0.1 J/m² doesn't settle which would break first.", "notes_on_the_results": {"warnings": ["Relaxed from where they part, the two sides would give 2.40 J/m². The work to part is less, since a side lies lower when it's relaxed as it was first made."]}, "run_times": ["search of a film's placings with PET-MAD (109 atoms): 43 s on 16 vCPUs (AMD EPYC).", "r²SCAN+rVV10 relaxation of a slab, 5 runs (28 to 109 atoms): 106 to 894 s each on 16 vCPUs (AMD EPYC, Intel Xeon)."]}